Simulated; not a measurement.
{"formula": "AgPd2Te4", "space_group": "Fd-3m", "property": "relaxed structure and formation energy", "method": {"name": "r²SCAN+rVV10", "program": "dft"}, "notes": ["A learned potential took the relaxation's first steps, and DFT finished it. No distortion of lower symmetry was looked for, except any that an order of spins or orbitals brings, so the crystal may be unstable against one.", "The values with spin–orbit coupling rest on a further run, with no atom moved. All the others leave it out.", "The hull is built from a list of measured and predicted phases of these elements, in the same method. Most of those were relaxed by a learned potential and then loosely by DFT, which in a few left the potential's cell as it was.", "In our tests the cohesive energies of 22 transition metals missed by 0.4 eV per atom on average, and a compound carries its elements' errors in proportion.", "The states at the Fermi level are averaged over about 0.1 eV.", "The formation energy is relative to fcc Ag, fcc Pd (ferromagnetic in r²SCAN+rVV10, unlike the real metal; the moments lower that metal by about 10 meV per Pd atom) and trigonal Te.", "Our list of phases has no other structure of this formula, so none was compared."], "values": {"formation_energy_eV_per_atom": -0.227, "energy_above_hull_meV_per_atom": 72, "cohesive_energy_eV_per_atom": 3.38, "band_gap_eV": 0.0, "states_at_fermi_level_per_eV_per_atom": 0.59, "unenhanced_sommerfeld_coefficient_mJ_per_K2_per_mol_of_atoms": 1.4, "density_g_per_cm3": 7.45, "volume_Å3_per_atom": 26.47, "magnetic_order": "none", "formation_energy_with_spin_orbit_eV_per_atom": -0.224, "band_gap_with_spin_orbit_eV": 0.0, "states_at_fermi_level_with_spin_orbit_per_eV_per_atom": 0.54, "dimensions_of_bonding": 3, "is_polar": false, "nearest_neighbours_Å": {"Pd–Te": 2.71, "Ag–Te": 2.73}, "neighbours": {"Ag": "4 Te at 2.73 Å [AgTe₄ tetrahedron]", "Pd": "6 Te at 2.71 Å [PdTe₆ octahedron, angles 83 to 97°]", "Te": "3 Pd at 2.71 Å and 1 Ag at 2.73 Å"}, "lowest_mixture_of_other_formulas": [{"formula": "PdTe2", "space_group": "P-3m1", "share_of_atoms": 0.857, "formation_energy_eV_per_atom": -0.349, "structure_is_from": "the Materials Project"}, {"formula": "Ag", "share_of_atoms": 0.143}], "energy_above_that_mixture_meV_per_atom": 72}, "structure": {"origin_choice": 2, "cell": {"a": 11.402}, "sites": [["Ag", "8a", 0.125, 0.125, 0.125], ["Pd", "16d", 0.5, 0.5, 0.5], ["Te", "32e", 0.2633, 0.2633, 0.2633]], "relaxed_in": "r²SCAN+rVV10", "before_relaxation": {"source": "a calculated one from the Alexandria database", "space_group": "Fd-3m", "origin_choice": 2, "cell": {"a": 11.552}, "sites": [["Ag", "8a", 0.125, 0.125, 0.125], ["Pd", "16d", 0.5, 0.5, 0.5], ["Te", "32e", 0.2644, 0.2644, 0.2644]]}}, "notes_on_the_results": {"notes": ["Through its 4 Te, Ag shares corners with 12 Pd. Through its 6 Te, Pd shares edges with 6 Pd, and corners with 6 Ag.", "No lower state came from starting with parallel or opposed spins. The first, coarse run had moments, which died in the relaxation."], "on_the_method": {"known_error": "On compounds with a large volume per atom in our tests, it missed measured formation enthalpies by 0.06 eV per atom and volumes by 1.7% on average. Its competing phases and elements may have used any of our builds. Put on one zero, their energies agreed within 0.13 meV per atom in nine of ten, but about one magnetic run in fifty ended in another state."}}, "run_times": {"relaxation_and_ground_state": ["The learned potential PET-MAD, first guess at the structure, which DFT may not use (14 atoms): 13 s on 4 vCPUs (AMD EPYC).", "r²SCAN+rVV10 single point, 7 runs (14 atoms): from 10 s (108 k-points, light settings) to 18 s (5×5×5 k-mesh, spin-polarised, light settings) on 4 vCPUs (Intel Xeon), summing to 1.7 min.", "r²SCAN+rVV10 single point, 3 runs (spin-polarised, light settings): from 14 s (14 atoms, 5×5×5 k-mesh) to 47 s (28 atoms, 54 k-points) on 16 vCPUs (Intel Xeon), summing to 1.7 min.", "r²SCAN+rVV10 relaxation, 2 runs (14 atoms, 5×5×5 k-mesh, spin-polarised, 5 steps): 16 to 28 s each on 16 vCPUs (Intel Xeon).", "r²SCAN+rVV10 single point with band energies (14 atoms, 5×5×5 k-mesh, bands at 29 k-points): 9 s on 16 vCPUs (Intel Xeon).", "r²SCAN+rVV10 single point with density of states (14 atoms, 4×4×4 k-mesh, 8×8×8 k-mesh for the density of states): 14 s on 16 vCPUs (Intel Xeon).", "r²SCAN+rVV10+SOC single point with density of states (14 atoms, 4×4×4 k-mesh, 8×8×8 k-mesh for the density of states): 23 s on 16 vCPUs (Intel Xeon).", "Together these used 58 vCPU-minutes."]}}